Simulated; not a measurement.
{"formula": "Co2GeF8", "space_group": "P-1", "property": "band gap", "method": {"name": "HSE06, without phonons or spin–orbit coupling", "program": "dft", "known_error": "In our tests on 44 magnetic insulators of 3d metals, HSE06 missed the measured gap, mostly an edge of absorption, by 0.7 eV on average, and was usually too wide."}, "notes": ["Whether the gap is direct is judged in the zone of the magnetic cell, which is twice as large as the crystal's primitive cell and folds its bands.", "Excitations within a partly filled d shell can absorb light far below this gap.", "The remaining notes are on the crystal's structure and ground state.", "The crystal's structure is within 0.1 Å of space group C2/m.", "r²SCAN+U can choose the wrong magnetic order, or give one to a crystal that really has none.", "With a U, an order of the d orbitals can distort a crystal far more than it really does."], "values": {"band_gap_eV": 4.98, "gap_type": "indirect", "least_direct_gap_eV": 5.02, "sizes_of_the_largest_moments_within_atomic_spheres_μB": {"Co": 2.64}}, "structure": {"cell": {"a": 4.255, "b": 5.566, "c": 5.596, "alpha": 73.04, "beta": 88.71, "gamma": 88.12}, "sites": [["Co", "2i", 0.2553, 0.3744, 0.3792], ["Ge", "1a", 0, 0, 0], ["F", "2i", 0.2205, 0.0938, 0.7097], ["F", "2i", 0.2275, 0.7107, 0.0979], ["F", "2i", 0.2562, 0.6003, 0.604], ["F", "2i", 0.2591, 0.1576, 0.1504]], "relaxed_in": "r²SCAN+U (U = 2.3 eV on Co)", "starting_structure": "a calculated one from the Alexandria database"}, "ground_state": {"method": "r²SCAN+U", "program": "dft", "energy_above_hull_meV_per_atom": 68, "band_gap_eV": 4.0, "magnetic_order": "antiferromagnetic"}, "notes_on_the_results": {"notes": ["The remaining notes are on the crystal's structure and ground state.", "The crystal's relaxation began in space group C2/m with 11 atoms in the primitive cell, and didn't keep that symmetry."]}, "run_times": {"this_property": ["HSE06 single point with band energies (22 atoms, 24 k-points, bands at 4 k-points, spin-polarised): 60 s on 16 vCPUs (AMD EPYC)."]}}